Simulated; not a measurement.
{"formula": "Ti3NiPt2", "space_group": "Cmmm", "property": "magnetic ordering temperature, exchange couplings and magnons", "method": {"name": "r²SCAN linear response, with a classical Monte Carlo", "program": "The DFT code and UppASD 6.0.2"}, "notes": ["The spins are turned slightly, with all the electrons free to relax, and the energy is mapped on E = −Σ J e·e over pairs of unit vectors, so a positive J favours parallel spins.", "The response is on a k-mesh of 756 points, with 132 empty bands and a smearing of 0.1 eV.", "The Curie–Weiss temperature is much rougher than an ordering temperature, and can have the wrong sign where couplings compete.", "A coupling's neighbours are the number of such pairs that an atom of its first site has, on average.", "An element's sites are numbered as they come in the structure.", "The values leave out spin–orbit coupling.", "The remaining notes are on the crystal's structure and ground state.", "r²SCAN can give a metal moments that are too large, or that the real one lacks, and can choose the wrong order."], "caution": "Some of these results are doubtful; see the notes after them.", "values": {"neel_temperature_K": 158, "mean_field_temperature_K": 322, "curie_weiss_temperature_K": 249, "model_keeps_the_order": true, "magnon_bandwidth_meV": 599, "fastest_magnon_speed_km_per_s": 14, "mean_spins_with_what_they_induce_μB": {"Ti1": 0.78, "Ti2": 0.68}, "chief_couplings": [{"pair": "Ti1–Ti2", "distance_Å": 2.74, "neighbours": 4, "spins": "parallel", "J_meV": 29.4}, {"pair": "Ti1–Ti2", "distance_Å": 3.98, "neighbours": 2, "spins": "parallel", "J_meV": -4.1}, {"pair": "Ti1–Ti2", "distance_Å": 5.59, "neighbours": 4, "spins": "parallel", "J_meV": -2.8}, {"pair": "Ti2–Ti2", "distance_Å": 2.85, "neighbours": 2, "spins": "parallel", "J_meV": 21.8}, {"pair": "Ti2–Ti2", "distance_Å": 3.81, "neighbours": 1, "spins": "parallel", "J_meV": -7.4}, {"pair": "Ti2–Ti2", "distance_Å": 3.81, "neighbours": 2, "spins": "opposed", "J_meV": -1.7}, {"pair": "Ti2–Ti2", "distance_Å": 3.93, "neighbours": 2, "spins": "parallel", "J_meV": -4.2}, {"pair": "Ti1–Ti1", "distance_Å": 3.81, "neighbours": 2, "spins": "opposed", "J_meV": -0.9}, {"pair": "Ti1–Ti1", "distance_Å": 3.93, "neighbours": 2, "spins": "parallel", "J_meV": -6.8}]}, "structure": {"cell": {"a": 3.927, "b": 11.779, "c": 3.809}, "sites": [["Ti", "2a", 0, 0, 0], ["Ti", "4i", 0, 0.3378, 0], ["Ni", "2c", 0.5, 0, 0.5], ["Pt", "4j", 0, 0.1631, 0.5]], "relaxed_in": "r²SCAN", "starting_structure": "a calculated one from the Alexandria database"}, "ground_state": {"method": "r²SCAN", "program": "dft", "energy_above_hull_meV_per_atom": 47, "magnetic_order": "antiferromagnetic"}, "notes_on_the_results": {"notes": ["In this calculation it is a metal.", "All of one atom's couplings add up to: Ti1 +90.9, Ti2 +79.0 meV. In such a sum each counts as positive where it favours this order. The model fades them out between 7 and 14 Å, and each sum is of the faded ones, though the chief couplings are given whole. In the model, parallel spins lie 9.1 meV per spin above this order, with the structure held.", "In the model this order is stable against every small turn, so no spiral, canting or other order lies lower.", "Moments this small change their size as they turn, which the model leaves out, so the temperatures may be wrong by a factor of two or more. Couplings that oppose this order cancel 34% of those that favour it. The Monte Carlo's figure is sensitive to errors in that share.", "The magnons are from linear spin-wave theory without anisotropy. The higher magnons would be broadened by the electrons' spin flips. The model holds these small moments at a fixed size, so its magnons may be far off."]}, "run_times": {"this_property": ["r²SCAN single point (12 atoms, 96 k-points, spin-polarised, light settings): 20 s on 4 vCPUs (AMD EPYC).", "r²SCAN single point with exchange couplings (12 atoms, 756 k-points, spin-polarised): 2.5 h on 16 vCPUs (AMD EPYC).", "UppASD, classical Heisenberg Monte Carlo temperature scan with the model's ground state and spin waves (6 spins and 1,146 couplings per cell, supercells of some thousands of spins): 24 s on 16 vCPUs (Intel Xeon).", "Together these used 40 vCPU-hours."]}}